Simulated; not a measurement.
{"formula": "Eu2BN2I", "space_group": "P2_1/m", "property": "electric field gradients and quadrupole couplings", "method": {"name": "r²SCAN", "program": "dft", "known_error": "In our tests on 74 crystals, none a known magnet or with a U, 83 quadrupole couplings lay typically 10% from the measured ones, but small ones can be far off, and in four salts with nearly degenerate d orbitals Fe's Mössbauer splittings were mostly 1.6 to 3 times too large."}, "notes": ["The gradients are for atoms at rest. Vzz is the tensor's principal value of largest size. A coupling is the size of eQVzz/h, for the isotope's tabulated quadrupole moment Q (Stone, IAEA, INDC(NDS)-0833, 2021). A site's number counts its element's sites in the structure's order.", "Spin–orbit coupling is left out, which can move the gradients at and beside Eu and I. In our tests it moved some heavy elements' by next to nothing, and Bi's in Bi₂Se₃ by over half.", "We haven't compared a gradient at Eu with measurement, so the known error doesn't cover it.", "The gradients are those of the magnetic state, whose order, uneven filling of the orbitals or slight distortion can give a site a gradient or an asymmetry that the structure's symmetry forbids. Where it makes a site's atoms differ, the largest is given. An NQR line leaves out the hyperfine field of that order, which would split it.", "The remaining notes are on the crystal's structure and ground state.", "r²SCAN can make the volume of a compound of divalent Eu 5% too small.", "r²SCAN puts europium's filled 4f states too high, so the real gap may be much wider than r²SCAN's.", "The ground state's two gaps alone don't show whether spin–orbit coupling has inverted the bands.", "With spin–orbit coupling a gap in r²SCAN is usually too narrow, unless the bands are inverted, so it needn't be nearer the real one than the gap without.", "r²SCAN can choose the wrong magnetic order, or give one to a crystal that really has none."], "caution": "Some of these results are doubtful; see the notes after them.", "structure": {"cell": {"a": 10.22, "b": 4.117, "c": 13.045, "beta": 91.71}, "sites": [["Eu", "2e", 0.0782, 0.25, 0.4029], ["Eu", "2e", 0.1953, 0.25, 0.8858], ["Eu", "2e", 0.6015, 0.25, 0.3258], ["Eu", "2e", 0.6551, 0.25, 0.8659], ["B", "2e", 0.1619, 0.25, 0.648], ["B", "2e", 0.5801, 0.25, 0.102], ["N", "2e", 0.0524, 0.25, 0.5892], ["N", "2e", 0.2712, 0.25, 0.7081], ["N", "2e", 0.4743, 0.25, 0.1604], ["N", "2e", 0.6927, 0.25, 0.0516], ["I", "2e", 0.076, 0.25, 0.1417], ["I", "2e", 0.6527, 0.25, 0.5951]], "relaxed_in": "r²SCAN", "starting_structure": "a calculated one from the Materials Project"}, "values": {"sites": {"Eu1": {"Vzz_1e21_V_per_m2": 13.8, "asymmetry": 0.87, "isotope": "151Eu", "quadrupole_coupling_size_MHz": 300, "highest_NQR_line_MHz": 81.2}, "Eu2": {"Vzz_1e21_V_per_m2": 13.9, "asymmetry": 0.75, "isotope": "151Eu", "quadrupole_coupling_size_MHz": 303, "highest_NQR_line_MHz": 83.6}, "Eu3": {"Vzz_1e21_V_per_m2": 11.8, "asymmetry": 0.98, "isotope": "151Eu", "quadrupole_coupling_size_MHz": 258, "highest_NQR_line_MHz": 68.3}, "Eu4": {"Vzz_1e21_V_per_m2": 18.1, "asymmetry": 0.44, "isotope": "151Eu", "quadrupole_coupling_size_MHz": 395, "highest_NQR_line_MHz": 114}, "B1": {"Vzz_1e21_V_per_m2": -3.55, "asymmetry": 0.0, "isotope": "11B", "quadrupole_coupling_size_MHz": 3.48, "highest_NQR_line_MHz": 1.74}, "B2": {"Vzz_1e21_V_per_m2": -3.49, "asymmetry": 0.01, "isotope": "11B", "quadrupole_coupling_size_MHz": 3.43, "highest_NQR_line_MHz": 1.71}, "N1": {"Vzz_1e21_V_per_m2": -0.69, "asymmetry": 0.31, "isotope": "14N", "quadrupole_coupling_size_MHz": 0.343, "highest_NQR_line_MHz": 0.284}, "N2": {"Vzz_1e21_V_per_m2": -0.43, "asymmetry": 0.55, "isotope": "14N", "quadrupole_coupling_size_MHz": 0.21, "highest_NQR_line_MHz": 0.187}, "N3": {"Vzz_1e21_V_per_m2": -0.66, "asymmetry": 0.45, "isotope": "14N", "quadrupole_coupling_size_MHz": 0.327, "highest_NQR_line_MHz": 0.282}, "N4": {"Vzz_1e21_V_per_m2": -0.59, "asymmetry": 0.75, "isotope": "14N", "quadrupole_coupling_size_MHz": 0.292, "highest_NQR_line_MHz": 0.274}, "I1": {"Vzz_1e21_V_per_m2": -7.0, "asymmetry": 0.85, "Vzz_axis": "along b", "isotope": "127I", "quadrupole_coupling_size_MHz": 116, "highest_NQR_line_MHz": 31.6}, "I2": {"Vzz_1e21_V_per_m2": -8.26, "asymmetry": 0.14, "Vzz_axis": "along b", "isotope": "127I", "quadrupole_coupling_size_MHz": 137, "highest_NQR_line_MHz": 41.1}}}, "ground_state": {"method": "r²SCAN", "program": "dft", "energy_above_hull_meV_per_atom": 0, "magnetic_order": "ferromagnetic"}, "notes_on_the_results": {"notes": ["By Löwdin's projections, I1's p orbital along the axis of Vzz holds 1.78 electrons, and the two across it 1.74 each on average; I2's p orbital along the axis of Vzz holds 1.79 electrons, and the two across it 1.74 each on average. These counts move charge from anions to cations, so they compare only between sites with like neighbours, and to about 0.03 electron. In our tests an imbalance of under 0.2 electron followed the gradient poorly.", "Where the asymmetry is near 1, Vzz's sign and axis say little."]}, "run_times": {"this_property": ["r²SCAN single point with electric field gradients (24 atoms, 80 k-points, spin-polarised): 88 s on 16 vCPUs (AMD EPYC).", "r²SCAN single point (24 atoms, 80 k-points, spin-polarised): 1.7 min on 16 vCPUs (AMD EPYC).", "Together these used 50 vCPU-minutes."]}}